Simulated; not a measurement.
{"formula": "TlCuHfSeS2", "space_group": "Cmcm", "property": "band gap", "method": {"name": "HSE06, without phonons or spin–orbit coupling, but for the values that name the coupling", "program": "dft", "known_error": "In our tests on nine compounds of Cu with an early transition metal, HSE06 was usually too wide, by 0.3 eV on average, and in two such oxides of Ag it was within 0.25."}, "notes": ["HSE06's band edges were sought on its k-mesh, at points where the ground state's bands lie at or near their edges, and where its own levels pointed to a narrower gap. So a place that symmetry doesn't fix is usually taken from those bands, and is only rough.", "The change that spin–orbit coupling makes to the gap is from HSE06 made self-consistent with it.", "Coordinates of k are in the reciprocal axes of the conventional cell."], "structure": {"cell": {"a": 3.737, "b": 14.544, "c": 10.009}, "sites": [["Tl", "4c", 0, 0.2442, 0.25], ["Cu", "4c", 0, 0.5384, 0.25], ["Hf", "4a", 0, 0, 0], ["Se", "4c", 0, 0.9297, 0.25], ["S", "8f", 0, 0.3841, 0.5531]], "relaxed_in": "r²SCAN", "starting_structure": "a calculated one from the Open Quantum Materials Database"}, "values": {"band_gap_eV": 1.34, "gap_type": "indirect", "valence_top_at": "zone-boundary point k = (0, 1, 0)", "conduction_bottom_at": "near k = (0.44, 1, 0)", "least_direct_gap_eV": 1.44, "least_direct_gap_at": "Γ", "band_gap_with_spin_orbit_eV": 1.22, "least_direct_gap_with_spin_orbit_eV": 1.42}, "ground_state": {"method": "r²SCAN", "program": "dft", "energy_above_hull_meV_per_atom": 15, "band_gap_eV": 0.81, "band_gap_with_spin_orbit_eV": 0.74, "magnetic_order": "none"}, "run_times": {"this_property": ["HSE06 single point with band energies, 2 runs (12 atoms): 9 s (20 k-points, bands at 1 k-point) and 67 s (81 k-points, bands at 6 k-points) on 16 vCPUs (Intel Xeon).", "HSE06+SOC single point with band energies (12 atoms, 20 k-points, bands at 1 k-point): 48 s on 32 vCPUs (Intel Xeon).", "Together these used 46 vCPU-minutes."]}}